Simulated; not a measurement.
{"formula": "Ti3O5(OH)2", "space_group": "C2/m", "property": "relaxed structure and ground state", "method": {"name": "SCAN", "program": "VASP 6.6.1", "in_general": "The crystal is relaxed with density functional theory in VASP, a plane-wave PAW code, using SCAN, a meta-GGA functional, with spin. DFT starts from a learned potential's guess (PET-MAD or PET-OMat) where that lies near the starting structure, and from the starting structure too where the guess goes far. A few collinear magnetic orders are tried wherever a moment survives, and the relaxation keeps the starting symmetry unless such an order lowers it. All this is at 0 K, for perfectly ordered crystals, without zero-point energy, spin–orbit coupling, a Hubbard U or long-range dispersion forces. VASP gives the energies, forces and stresses, and our own optimiser moves the atoms and the cell, with the stress corrected for the finite cutoff."}, "values": {"volume_Å3_per_atom": 11.54, "density_g_per_cm3": 3.09, "formation_energy_eV_per_atom": -2.721, "band_gap_eV": 3.56, "least_direct_gap_eV": 3.62, "magnetic_order": "none"}, "structure": {"cell": {"a": 15.965, "b": 3.732, "c": 9.408, "beta": 98.81}, "sites": [["Ti", "4i", 0.1237, 0, 0.3477], ["Ti", "4i", 0.1745, 0, 0.0156], ["Ti", "4i", 0.2295, 0, 0.7157], ["O", "4i", 0.0149, 0, 0.3545], ["O", "4i", 0.0799, 0, 0.1142], ["O", "4i", 0.1349, 0, 0.8303], ["O", "4i", 0.1702, 0, 0.5441], ["O", "4i", 0.239, 0, 0.2448], ["O", "4i", 0.2933, 0, 0.9555], ["O", "4i", 0.3463, 0, 0.6706], ["H", "4i", 0.0191, 0, 0.1015], ["H", "4i", 0.0425, 0, 0.6994]], "relaxed_in": "SCAN", "starting_structure": "a calculated one from the Materials Project", "before_relaxation": {"space_group": "C2/m", "cell": {"a": 16.74, "b": 3.778, "c": 9.507, "beta": 100.28}, "sites": [["Ti", "4i", 0.1271, 0, 0.3397], ["Ti", "4i", 0.1771, 0, 0.007], ["Ti", "4i", 0.2311, 0, 0.7113], ["O", "4i", 0.0217, 0, 0.3448], ["O", "4i", 0.0868, 0, 0.1059], ["O", "4i", 0.1393, 0, 0.8204], ["O", "4i", 0.1746, 0, 0.5368], ["O", "4i", 0.2386, 0, 0.2476], ["O", "4i", 0.2925, 0, 0.9601], ["O", "4i", 0.3452, 0, 0.6755], ["H", "4i", 0.0282, 0, 0.0948], ["H", "4i", 0.037, 0, 0.6942]]}}, "notes_on_the_results": {"notes": ["Relaxed Ti₃O₅(OH)₂: space group C2/m, 24 atoms in the primitive cell, 11.54 Å³ per atom, 3.09 g/cm³", "Neighbours: Ti1 has 6 O (4 at 1.75 to 1.94 and 2 at 2.20 to 2.21 Å) [TiO₆ octahedron, uneven bonds, angles 74 to 105°]. Ti2 has 6 O at 1.76 to 2.24 Å [TiO₆ octahedron, uneven bonds, angles 78 to 107°]. Ti3 has 6 O (1 at 1.74, 4 at 1.95 to 1.99 and 1 at 2.33 Å) [TiO₆ octahedron, uneven bonds, angles 74 to 105°]. O1 has 1 H at 0.98 Å and 1 Ti at 1.75 Å. O2 has 1 H at 0.96 Å and 2 Ti at 1.89 and 2.20 Å (Ti–O–Ti 110°). O3 has 2 Ti at 1.76 and 1.99 Å (110° apart). O4 has 2 Ti at 1.74 and 1.88 Å (170° apart). O5 has 4 Ti (2 at 1.95, 1 at 2.21 and 1 at 2.24 Å, the nearest two 146° apart). O6 has 4 Ti (2 at 1.94, 1 at 2.06 and 1 at 2.33 Å). O7 has 3 Ti (2 at 1.94 and 1 at 1.97 Å). H1 has 1 O at 0.96 Å, and faces 1 O at 2.37 Å (O–H···O 129°). H2 has 1 O at 0.98 Å, and faces 1 O at 1.77 Å (O–H···O 167°). The shortest Ti–Ti distance is 3.08 Å.", "The strongest bonds, judged by their lengths, form layers, and the shortest contact between those is O–H at 1.77 Å. Between atoms other than H it is O–O at 2.73 Å.", "DFT ends in this structure both from the starting structure and from a learned potential's guess.", "Formation energy: −2.721 eV per atom, from ω-Ti (space group P6/mmm, ferrimagnetic in SCAN, unlike the real metal; SCAN puts this form 27 meV per atom lower than hcp Ti), O₂ molecules and H₂ molecules.", "Magnetism: no moments survive from a start with parallel spins.", "Band gap (SCAN): 3.56 eV, indirect, from a point near k = (0.23, 0.17, 0.27) to the zone-boundary point k = (1, 0, 0). The least direct gap is 3.62 eV, at a point near k = (0.23, 0, 0.27). Here k is in the reciprocal axes of the conventional cell."]}, "run_times": {"this_calculation": ["VASP, SCAN single point, 2 runs (24 atoms, 25 k-points, spin-polarised, light settings): 10 to 11 min each on 4 vCPUs (AMD EPYC).", "The learned potential PET-OMat, finite-difference Hessian to precondition DFT's relaxation, 3 runs (24 atoms): 11 to 12 s each on 4 vCPUs, summing to 34 s.", "VASP, SCAN relaxation, 3 runs (24 atoms): from 9.9 min (80 k-points, 4 steps) to 16 min (15 k-points, 10 steps) on 16 vCPUs (AMD EPYC), summing to 40 min.", "VASP, SCAN single point with band energies (24 atoms, 36 k-points, bands at 128 k-points): 11 min on 16 vCPUs (Intel Xeon).", "Together these used 15 vCPU-hours."]}}